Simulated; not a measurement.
{"film": "amorphous In–Zn oxide (In:Zn = 1:2)", "defect": "an oxygen vacancy", "method": "Plane-wave PAW DFT in VASP 6.6.1, with the potentials In_d, Ga_d_GW, Zn, O and H, at 450 eV, in a periodic amorphous cell of about 72 metal atoms, made self-consistent at the one k-point (¼, ¼, ¼). Each run begins with a rough one in PBEsol, which in a charged cell gives a BRMIX warning, as it starts from neutral atoms. Every run is a single point at a structure that r²SCAN relaxed in our DFT code, in a cell that a learned potential had quenched. A defect's structure is a minimum from a search about one site. It needn't be the lowest there, nor its charge the stable one. The cell has one defect for about 100 O, and a uniform background cancels any charge. Its O are matched to the perfect film's by the least movement, which also names any vacant site, and a distance from the defect is from the nearest of that site and its H. r²SCAN and LAK are meta-GGAs, and HSE06 is a screened hybrid. A quadrupole coupling, as NMR sees it, is C_Q = eQV_zz/h, where V_zz is the largest principal value in size of the electric field gradient at the nucleus, with the atoms at rest and no spin. η is that tensor's asymmetry, from 0 to 1, and near 1 the sign of C_Q means little. Q is 2.85783 for ²H, −25.58 for ¹⁷O, 772 for ¹¹⁵In, 107 for ⁷¹Ga and 122 for ⁶⁷Zn, in mb (Pyykkö, Mol. Phys. 116, 1328, 2018), the last good to 8%. The cores are frozen, so their polarisation is left out. The atoms described are any H, any hydroxyl's O, the nearest metal to any H on metal and, where electrons are trapped, the nearby metal or pair of metals whose spheres gain most s electrons in r²SCAN. Beside an H, those must also match the metals that hold the electrons in our DFT code. If that leaves no O or no metal, the most changed one is added, which is that within 4 Å whose 1s level the defect moves most, up or down. In, Ga and Zn count as bonded to O within 2.65, 2.35 and 2.5 Å, and to H within 2.45, 2.2 and 2.25, and H to O within 1.3.", "film's_making": "The film is modelled by 7 cubic, periodic and stoichiometric cells of 156 atoms, with no surface and no hydrogen of their own. A learned potential cooled each from a melt, at 10 K/ps from 1,900 to 700 K, at no pressure. 1 more of this film's cells was dropped for beginning to crystallise. r²SCAN relaxed the cells to zero pressure, though a cube keeps a shear stress of about 1 GPa, and aged them: it put a vacancy (neutral, and +2) or a proton at each O, or a hydride beside each metal atom, relaxed, undid that and relaxed again, and kept any form that was over 0.04 eV lower with no O–O or metal–metal bond. A wider search can still find lower ones. A sputtered or ALD film isn't made so, and its structure may differ.", "known_errors": "Against PySCF's r²SCAN with all electrons in 11 small molecules, the gradients at In, Ga and Zn were on average 10 to 12% too small with the usual potentials, and 2 to 4% with semicore ones, which free the next s and p shells. With either they were about 4% too small at O, and 3% too large at H. In four cells of amorphous InGaZnO₄, semicore potentials raised In's by 10%, Ga's by 9% and Zn's by 4%. No value here is corrected for that. In five defects' cells with the usual potentials, a cutoff of 600 eV or four k-points moved an element's in r²SCAN by under 1% on average. No larger cell was tried, and no second code has repeated a film.", "lab_check": "Against seven measured couplings of Zn, Ga and O in crystalline oxides and hydroxides, r²SCAN's median miss was 20%, which misses our bar of 15%, LAK's 20% and HSE06's 18%. r²SCAN's were 20 to 26% too small at three Ga, 43% at the one Zn, and up to 17% too large at three O. With semicore potentials, which we tried afterwards, its median miss was 18%. We found none at In or H, or in a film.", "series": "Quadrupole couplings: oxygen vacancies in amorphous In–Zn oxide (In:Zn = 1:2)", "cell": {"name": "cell 5, site 74", "atoms_with_no_defect": "In24 Zn48 O84", "side_Å": 12.48, "film's_density_g/cm³": 6.17}, "charge": "+2", "metals_about_the_vacant_site_in_the_perfect_film": "InZn3", "atoms_within_4_Å_of_the_defect_or_described_below,_by_their_numbers_in_this_cell,_xyz_in_Å": "the vacant site: 0.00 0.00 0.00; Zn 45: 1.49 -0.18 -0.67; O 140: 1.17 -0.45 1.27; O 128: 0.90 1.83 -0.54; Zn 62: -0.47 -1.53 1.53; Zn 70: 0.84 1.56 1.38; O 153: -1.65 -0.12 2.25; O 75: 1.30 -2.04 -1.41; O 146: -1.37 -1.32 -2.37; O 137: -3.11 0.71 -0.16; In 5: -2.41 0.51 -2.08; In 12: -2.26 1.78 1.53; Zn 31: -0.53 -2.90 -1.42; O 91: -1.04 -3.12 0.45; O 99: -0.49 2.75 2.03; O 147: 3.24 0.45 -1.11; O 148: -1.12 2.05 -2.55; In 1: -0.57 3.43 -0.99; In 8: 2.77 -0.18 2.65; Zn 26: 2.55 2.54 -1.38; O 112: 2.34 1.88 2.56", "about_this_form": ["The film doesn't go back once this defect is undone, so its changes include a lasting rearrangement."], "nuclei": [{"nucleus": "¹⁷O of atom 75", "is": "the most changed O within 4 Å", "neighbours_(and_how_many_O_each_metal_has)": "Zn at 1.87 Å (3 O), Zn at 1.99 Å (4 O), Zn at 2.00 Å (4 O), Zn at 2.03 Å (4 O)", "from_the_defect_Å": 2.8, "in_the_perfect_film": "Zn at 1.90 Å (4 O), Zn at 1.94 Å (4 O), Zn at 1.98 Å (4 O), Zn at 1.98 Å (4 O)", "moved_from_there_Å": 0.38, "in_the_perfect_film_in_r²SCAN": {"C_Q_MHz": 1.93, "η": 0.83}, "C_Q_MHz": {"r²SCAN": 2.3, "LAK": 2.24, "HSE06": 2.31}, "η": {"r²SCAN": 0.21, "LAK": 0.25, "HSE06": 0.19}}, {"nucleus": "⁶⁷Zn of atom 31", "is": "the most changed metal within 4 Å", "neighbours": "O at 1.95, 2.03, 2.03 and 2.09 Å; nearest metal Zn at 2.86 Å", "from_the_defect_Å": 3.27, "in_the_perfect_film": "O at 1.94, 1.98, 2.03 and 2.05 Å; nearest metal Zn at 2.97 Å", "moved_from_there_Å": 0.2, "in_the_perfect_film_in_r²SCAN": {"C_Q_MHz": -11.9, "η": 0.65}, "C_Q_MHz": {"r²SCAN": -11.9, "LAK": -12.1, "HSE06": -12.1}, "η": {"r²SCAN": 0.8, "LAK": 0.81, "HSE06": 0.78}}], "other_atoms_within_4_Å": {"columns": "the atom (and its neighbours), its distance from the defect in Å, C_Q in MHz in the perfect film in r²SCAN, the same here in r²SCAN, LAK and HSE06, and η here in r²SCAN", "rows": ["Zn 45 (4 O) 1.64 23.1 23.2 23.7 23.7 0.35", "O 140 (InZn3) 1.79 -3.18 -2.79 -2.64 -2.95 0.28", "O 128 (InZn3, was Zn4) 2.11 -2.11 2.03 1.92 2.10 0.47", "Zn 62 (4 O, was 5 O) 2.21 -16.2 16.4 16.7 16.6 0.78", "Zn 70 (4 O) 2.24 13.3 27.2 27.6 27.6 0.11", "O 153 (InZn3) 2.79 3.13 -2.43 -2.27 -2.58 0.46", "O 146 (InZn3) 3.04 -3.15 -3.71 -3.50 -3.91 0.56", "O 137 (In3Zn) 3.20 2.70 2.78 2.51 3.00 0.16", "In 5 (5 O, was 4 O) 3.22 -209 188 185 199 0.38", "In 12 (5 O) 3.26 -284 307 303 324 0.35", "O 91 (In2Zn2) 3.31 1.78 2.22 2.17 2.19 0.47", "O 99 (InZn3, was In2Zn2) 3.45 -3.10 4.49 4.26 4.64 0.61", "O 147 (Zn4) 3.45 1.84 -1.71 -1.57 -1.79 0.67", "O 148 (In4) 3.46 -2.27 -3.55 -3.32 -3.75 0.33", "In 1 (6 O) 3.61 -138 -119 -118 -125 0.82", "In 8 (5 O, was 4 O) 3.84 158 -208 -205 -221 0.38", "Zn 26 (5 O, was 4 O) 3.85 15.4 -22.3 -22.6 -23.5 0.35", "O 112 (In2Zn2) 3.95 -3.24 -1.71 -1.56 -1.79 0.12"]}, "run_times": ["r²SCAN ground state, with core levels and field gradients, in VASP, 2 runs (155 to 156 atoms): 573 to 873 s each on 16 vCPUs (AMD EPYC).", "LAK ground state, with core levels and field gradients, in VASP (155 atoms): 596 s on 16 vCPUs (Intel Xeon).", "HSE06 ground state, with core levels and field gradients, in VASP (155 atoms): 2,359 s on 16 vCPUs (AMD EPYC)."]}